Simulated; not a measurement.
{"material": "Bi(0001) on CdF₂(110) (fluorite structure)", "family": "metal films on oxides and halides", "design": {"metal": "Bi(0001)", "substrate": "CdF2(110)"}, "interface": "Bi(0001) on CdF₂(110) (fluorite structure)", "metal_structure": "α-arsenic", "model": "A clean film on a clean face, at 0 K. It is strained to a common cell with at least six of its atoms to a layer, and never to a smaller one or a multiple of that, even where the two lattices match, so it usually meets the face at many different sites. The work of adhesion is the work to part them, or twice the metal's surface energy if that is less. The contact angle follows from it by the Young–Dupré equation.", "method": "r²SCAN+rVV10 with PAW at 450 eV, in the DFT code. The learned potential PET-MAD searched for the face's reconstruction and the film's placing, and DFT relaxed the lowest that it found, with the ceramic's lower half held and the film's outer layers rigid. There is no dipole correction. Each material's crystal and surface energy, and an insulator's band edges, were calculated once beforehand, and aren't among this design's timed runs.", "check_against_measurements": {"summary": "The work of adhesion was compared with published wetting, mostly read at second hand (Harding 1970, Ogino 1973, Li 1992, Gladkikh 2015, and others). Nearly all is of liquid drops, whose works were divided by 0.78, the median ratio of the liquids' measured tensions to the calculated surface energies. On 46 pairs, changes were 0.73 J/m² off, against 0.84 for predicting none, but changes of substrate alone were no better than predicting none, and Fe, Co and Ni on silica came out about 1 J/m² too low. So the least change is supported only for a change of metal. A single contact angle, fitted to all pairs, does better, at 0.60. Pairs that reacted in the laboratory were left out, though some are allowed here, such as Ti on MgO. The angle was not scored, and the height and the barrier are unchecked. Three pairs that were found later, on Y₂O₃ and BaTiO₃, were missed by 0.4 to 0.6 J/m², and leave those figures nearly as they are. Only 16 of the listed crystals were compared, so the rest are unchecked, as are films of Sb, Bi and compounds.", "properties": {"work of adhesion": {"bar": "missed, with an error in a change of 0.73 J/m² where at most 0.45 was allowed, and 73% of signs right where 80% were needed", "least_change_taken_as_resolved": "0.8 J/m²"}}, "failed": {"a work of adhesion's change between two substrates": "an error in a change of 0.68 J/m², against a bar of 0.45 and 0.60 for predicting no change"}}, "warnings": ["There is no spin–orbit coupling, which weakens the bonds of metallic bismuth, and lowers the conduction edge of a compound of lead or bismuth."], "work_of_adhesion_J_per_m2": 0.56, "work_to_part_J_per_m2": 0.56, "work_to_part_before_sides_relax_J_per_m2": 0.61, "work_to_part_by_PET_MAD_J_per_m2": 0.39, "given_back_as_sides_relax_J_per_m2": {"film": 0.03, "ceramic": 0.02}, "contact_angle_degrees": 38, "metal_surface_energy_J_per_m2": 0.31, "ceramic_surface_energy_mean_of_both_faces_J_per_m2": 0.84, "first_layer_above_highest_ceramic_atom_angstrom": 2.47, "first_layer_to_nearest_ceramic_atom": {"Bi–F": {"least_angstrom": 2.92, "mean_angstrom": 3.12, "film_atoms": 7, "film_atoms_near_the_least": 6, "near_means_within_angstrom": 0.35}, "Bi–Cd": {"least_angstrom": 2.9, "mean_angstrom": 3.14, "film_atoms": 7, "film_atoms_near_the_least": 5, "near_means_within_angstrom": 0.35}}, "in_the_top_angstrom_of_a_cell_of_the_bare_face": "2 F and 1 Cd", "area_angstrom2": 122.1, "film_principal_strains": [0.0171, -0.0311], "angle_as_laid_between_film_shortest_in_plane_bond_and_face_shortest_repeat_degrees": 31.2, "k_mesh": [4, 2, 1], "electron_barrier_with_HSE06_edges_eV": 1.04, "ceramic_HSE06_gap_on_its_mesh_eV": 5.28, "barrier_range_over_the_middle_atoms_eV": 0.25, "barrier_definition": "The bulk's HSE06 conduction edge, lined up on the electrostatic potential at the slab's middle atoms, less the slab's r²SCAN+rVV10 Fermi level. The range is the span of those atoms' line-ups. That span is between single sites of a thin, relaxed slab, and isn't the mean's error. In 173 test designs the innermost atoms alone moved the mean by at most about 0.25 eV.", "bulk_HSE06_and_r2SCAN_edges_seconds_on_16_CPUs": 9, "crystals": ["CdF₂ is indexed in Fm-3m, with a = 5.364 Å, as DFT relaxed it. It started from the Crystallography Open Database's entry 9009006, which PET-MAD relaxed first.", "Bi is indexed in R-3m, with a = 4.521 Å, c = 12.034 Å, as DFT relaxed it. It started from the Crystallography Open Database's entry 9009658, which PET-MAD relaxed first."], "structure_relaxed_by_PET_MAD": {"cell_angstrom": [[-7.586, 0.0, 0.0], [-3.793, -16.093, 0.0], [0.0, 0.0, 31.204]], "elements": ["F", "F", "F", "F", "F", "F", "F", "F", "F", "F", "F", "F", "Cd", "Cd", "Cd", "Cd", "Cd", "Cd", "F", "F", "F", "F", "F", "F", "F", "F", "F", "F", "F", "F", "Cd", "Cd", "Cd", "Cd", "Cd", "Cd", "F", "F", "F", "F", "F", "F", "F", "F", "F", "F", "F", "F", "Cd", "Cd", "Cd", "Cd", "Cd", "Cd", "F", "F", "F", "F", "F", "F", "F", "F", "F", "F", "F", "F", "Cd", "Cd", "Cd", "Cd", "Cd", "Cd", "F", "F", "F", "F", "F", "F", "F", "F", "F", "F", "F", "F", "Cd", "Cd", "Cd", "Cd", "Cd", "Cd", "Bi", "Bi", "Bi", "Bi", "Bi", "Bi", "Bi", "Bi", "Bi", "Bi", "Bi", "Bi", "Bi", "Bi", "Bi", "Bi", "Bi", "Bi", "Bi", "Bi", "Bi", "Bi", "Bi", "Bi", "Bi", "Bi", "Bi", "Bi", "Bi", "Bi", "Bi", "Bi", "Bi", "Bi", "Bi", "Bi", "Bi", "Bi", "Bi", "Bi", "Bi", "Bi"], "positions_angstrom": [[-5.69, -6.64, 5.5], [-5.69, -1.276, 5.5], [-1.897, -6.64, 5.5], [-1.897, -1.276, 5.5], [-5.69, -12.005, 5.5], [-9.483, -12.005, 5.5], [-5.691, -9.457, 5.5], [-5.691, -4.093, 5.5], [-9.484, -9.457, 5.5], [-1.898, -4.093, 5.5], [-5.691, -14.822, 5.5], [-9.484, -14.822, 5.5], [-7.587, -10.731, 5.67], [-7.587, -5.366, 5.67], [-3.794, -10.731, 5.67], [-3.794, -5.366, 5.67], [-3.794, -0.002, 5.67], [-0.001, -0.002, 5.67], [-7.587, -9.368, 7.457], [-7.587, -4.004, 7.457], [-3.794, -9.368, 7.457], [-3.794, -4.004, 7.457], [-7.587, -14.732, 7.457], [-3.794, -14.732, 7.457], [-7.587, -6.729, 7.458], [-7.587, -1.364, 7.458], [-3.794, -6.729, 7.458], [-3.794, -1.364, 7.458], [-7.587, -12.093, 7.458], [-3.794, -12.093, 7.458], [-5.69, -8.048, 7.365], [-5.69, -2.684, 7.365], [-1.897, -8.048, 7.365], [-1.897, -2.684, 7.365], [-5.69, -13.412, 7.365], [-9.483, -13.412, 7.365], [-5.69, -6.706, 9.329], [-5.69, -1.341, 9.329], [-1.897, -6.706, 9.329], [-1.897, -1.341, 9.329], [-5.69, -12.07, 9.329], [-9.483, -12.07, 9.329], [-5.69, -9.388, 9.329], [-5.69, -4.023, 9.329], [-9.483, -9.388, 9.329], [-1.897, -4.023, 9.329], [-5.69, -14.752, 9.329], [-9.483, -14.752, 9.329], [-7.586, -10.729, 9.329], [-7.586, -5.364, 9.329], [-3.793, -10.729, 9.329], [-3.793, -5.364, 9.329], [-3.793, 0.0, 9.329], [0.0, 0.0, 9.329], [-7.616, -9.365, 11.268], [-7.602, -4.006, 11.245], [-3.778, -9.374, 11.214], [-3.784, -3.999, 11.225], [-7.584, -14.722, 11.24], [-3.782, -14.744, 11.225], [-7.612, -6.726, 11.253], [-7.606, -1.368, 11.264], [-3.782, -6.726, 11.222], [-3.78, -1.351, 11.215], [-7.578, -12.081, 11.232], [-3.787, -12.102, 11.23], [-5.688, -8.05, 11.254], [-5.685, -2.677, 11.256], [-1.912, -8.05, 11.24], [-1.907, -2.675, 11.243], [-5.681, -13.412, 11.254], [-9.478, -13.414, 11.25], [-5.659, -6.677, 13.19], [-5.63, -1.311, 13.2], [-1.961, -6.674, 13.278], [-1.976, -1.324, 13.299], [-5.682, -12.03, 13.231], [-9.461, -12.012, 13.208], [-5.636, -9.418, 13.189], [-5.665, -4.055, 13.204], [-9.577, -9.402, 13.317], [-1.933, -4.07, 13.247], [-5.647, -14.806, 13.204], [-9.499, -14.792, 13.239], [-7.585, -10.737, 13.018], [-7.59, -5.362, 13.006], [-3.814, -10.737, 13.002], [-3.837, -5.362, 13.007], [-3.806, 0.008, 13.009], [0.001, 0.003, 13.017], [-10.914, -16.944, 15.906], [-14.615, -19.139, 15.48], [-14.591, -23.962, 15.42], [-14.697, -28.551, 15.755], [-18.489, -21.568, 15.906], [-18.494, -26.228, 15.917], [-14.716, -14.651, 15.835], [-12.188, -14.656, 17.466], [-15.885, -17.012, 17.367], [-15.73, -21.564, 17.083], [-15.831, -26.151, 17.284], [-12.252, -19.256, 17.358], [-12.254, -23.896, 17.333], [-19.801, -28.501, 17.464], [-9.469, -14.697, 20.08], [-13.262, -16.996, 20.08], [-13.262, -21.594, 20.08], [-13.262, -26.192, 20.08], [-17.056, -19.295, 20.08], [-17.056, -23.893, 20.08], [-17.056, -28.491, 20.08], [-10.734, -16.996, 21.693], [-14.527, -19.295, 21.693], [-14.527, -23.893, 21.693], [-14.527, -28.491, 21.693], [-18.32, -21.594, 21.693], [-18.32, -26.192, 21.693], [-14.527, -14.697, 21.693], [-11.998, -14.697, 24.091], [-15.791, -16.996, 24.091], [-15.791, -21.594, 24.091], [-15.791, -26.192, 24.091], [-11.998, -19.295, 24.091], [-11.998, -23.893, 24.091], [-19.584, -28.491, 24.091], [-9.469, -14.697, 25.704], [-13.262, -16.996, 25.704], [-13.262, -21.594, 25.704], [-13.262, -26.192, 25.704], [-17.056, -19.295, 25.704], [-17.056, -23.893, 25.704], [-17.056, -28.491, 25.704]]}, "structure_relaxed_by_DFT": {"cell_angstrom": [[-7.586, 0.0, 0.0], [-3.793, -16.093, 0.0], [0.0, 0.0, 31.204]], "elements": ["F", "F", "F", "F", "F", "F", "F", "F", "F", "F", "F", "F", "Cd", "Cd", "Cd", "Cd", "Cd", "Cd", "F", "F", "F", "F", "F", "F", "F", "F", "F", "F", "F", "F", "Cd", "Cd", "Cd", "Cd", "Cd", "Cd", "F", "F", "F", "F", "F", "F", "F", "F", "F", "F", "F", "F", "Cd", "Cd", "Cd", "Cd", "Cd", "Cd", "F", "F", "F", "F", "F", "F", "F", "F", "F", "F", "F", "F", "Cd", "Cd", "Cd", "Cd", "Cd", "Cd", "F", "F", "F", "F", "F", "F", "F", "F", "F", "F", "F", "F", "Cd", "Cd", "Cd", "Cd", "Cd", "Cd", "Bi", "Bi", "Bi", "Bi", "Bi", "Bi", "Bi", "Bi", "Bi", "Bi", "Bi", "Bi", "Bi", "Bi", "Bi", "Bi", "Bi", "Bi", "Bi", "Bi", "Bi", "Bi", "Bi", "Bi", "Bi", "Bi", "Bi", "Bi", "Bi", "Bi", "Bi", "Bi", "Bi", "Bi", "Bi", "Bi", "Bi", "Bi", "Bi", "Bi", "Bi", "Bi"], "positions_angstrom": [[-5.69, -6.64, 5.5], [-5.69, -1.276, 5.5], [-1.897, -6.64, 5.5], [-1.897, -1.276, 5.5], [-5.69, -12.005, 5.5], [-9.483, -12.005, 5.5], [-5.691, -9.457, 5.5], [-5.691, -4.093, 5.5], [-9.484, -9.457, 5.5], [-1.898, -4.093, 5.5], [-5.691, -14.822, 5.5], [-9.484, -14.822, 5.5], [-7.587, -10.731, 5.67], [-7.587, -5.366, 5.67], [-3.794, -10.731, 5.67], [-3.794, -5.366, 5.67], [-3.794, -0.002, 5.67], [-0.001, -0.002, 5.67], [-7.587, -9.368, 7.457], [-7.587, -4.004, 7.457], [-3.794, -9.368, 7.457], [-3.794, -4.004, 7.457], [-7.587, -14.732, 7.457], [-3.794, -14.732, 7.457], [-7.587, -6.729, 7.458], [-7.587, -1.364, 7.458], [-3.794, -6.729, 7.458], [-3.794, -1.364, 7.458], [-7.587, -12.093, 7.458], [-3.794, -12.093, 7.458], [-5.69, -8.048, 7.365], [-5.69, -2.684, 7.365], [-1.897, -8.048, 7.365], [-1.897, -2.684, 7.365], [-5.69, -13.412, 7.365], [-9.483, -13.412, 7.365], [-5.69, -6.706, 9.329], [-5.69, -1.341, 9.329], [-1.897, -6.706, 9.329], [-1.897, -1.341, 9.329], [-5.69, -12.07, 9.329], [-9.483, -12.07, 9.329], [-5.69, -9.388, 9.329], [-5.69, -4.023, 9.329], [-9.483, -9.388, 9.329], [-1.897, -4.023, 9.329], [-5.69, -14.752, 9.329], [-9.483, -14.752, 9.329], [-7.586, -10.729, 9.329], [-7.586, -5.364, 9.329], [-3.793, -10.729, 9.329], [-3.793, -5.364, 9.329], [-3.793, 0.0, 9.329], [0.0, 0.0, 9.329], [-7.602, -9.37, 11.236], [-7.585, -4.013, 11.219], [-3.776, -9.381, 11.186], [-3.785, -4.003, 11.191], [-7.589, -14.73, 11.209], [-3.772, -14.752, 11.194], [-7.592, -6.719, 11.227], [-7.594, -1.361, 11.228], [-3.783, -6.722, 11.187], [-3.776, -1.344, 11.185], [-7.565, -12.073, 11.2], [-3.794, -12.094, 11.201], [-5.68, -8.049, 11.281], [-5.679, -2.679, 11.281], [-1.902, -8.052, 11.29], [-1.898, -2.672, 11.29], [-5.679, -13.411, 11.281], [-9.476, -13.417, 11.284], [-5.626, -6.684, 13.152], [-5.608, -1.312, 13.132], [-1.947, -6.671, 13.182], [-1.965, -1.33, 13.208], [-5.683, -12.05, 13.184], [-9.446, -12.015, 13.111], [-5.61, -9.413, 13.135], [-5.642, -4.047, 13.16], [-9.571, -9.402, 13.228], [-1.921, -4.076, 13.162], [-5.633, -14.801, 13.112], [-9.503, -14.771, 13.189], [-7.572, -10.734, 13.013], [-7.576, -5.363, 13.011], [-3.801, -10.74, 12.998], [-3.81, -5.362, 12.991], [-3.793, 0.008, 13.003], [0.011, -0.0, 13.012], [-11.043, -16.987, 15.834], [-14.805, -19.189, 15.485], [-14.784, -23.943, 15.428], [-14.834, -28.562, 15.642], [-18.62, -21.58, 15.892], [-18.624, -26.198, 15.864], [-14.844, -14.648, 15.723], [-12.31, -14.672, 17.365], [-16.009, -16.999, 17.323], [-15.888, -21.581, 17.166], [-15.954, -26.177, 17.257], [-12.396, -19.269, 17.327], [-12.405, -23.896, 17.31], [-19.932, -28.502, 17.362], [-9.613, -14.688, 19.823], [-13.406, -16.987, 19.823], [-13.406, -21.586, 19.823], [-13.406, -26.184, 19.823], [-17.2, -19.286, 19.823], [-17.2, -23.884, 19.823], [-17.2, -28.483, 19.823], [-10.877, -16.987, 21.436], [-14.671, -19.286, 21.436], [-14.671, -23.884, 21.436], [-14.671, -28.483, 21.436], [-18.464, -21.586, 21.436], [-18.464, -26.184, 21.436], [-14.671, -14.688, 21.436], [-12.142, -14.688, 23.834], [-15.935, -16.987, 23.834], [-15.935, -21.586, 23.834], [-15.935, -26.184, 23.834], [-12.142, -19.286, 23.834], [-12.142, -23.884, 23.834], [-19.728, -28.483, 23.834], [-9.613, -14.688, 25.447], [-13.406, -16.987, 25.447], [-13.406, -21.586, 25.447], [-13.406, -26.184, 25.447], [-17.2, -19.286, 25.447], [-17.2, -23.884, 25.447], [-17.2, -28.483, 25.447]]}, "run_times": ["search of a film's placings with PET-MAD (132 atoms): 119 s on 16 vCPUs (AMD EPYC).", "r²SCAN+rVV10 relaxation of a slab, 5 runs (42 to 132 atoms): 40 to 1,579 s each on 16 vCPUs (AMD EPYC, Intel Xeon).", "r²SCAN+rVV10 levels of a slab (132 atoms): 102 s on 16 vCPUs (AMD EPYC)."]}